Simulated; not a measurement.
{"material": "amorphous SiO₂/largely crystalline HfO₂ with an oxide layer of 50% Ge and 50% La, at 3.6×10¹⁴ cations/cm²", "family": "thinner and thicker dipole layers between amorphous silica and largely crystalline hafnia", "design": {"dopant": "La", "codopant": "Ge", "share": 50, "cations": 4}, "added_cations_1e14_per_cm2": {"Ge": 1.81, "La": 1.81}, "method": "Learned potentials made this structure. NEP89 quenched the two films, and PET-MAD relaxed them, and then, with every mass set to 25 u, melted the middle of the stack at 5000 K, held it at 3200 K for 4.5 ps, cooled it to 1400 K in 9 ps and then to 100 K, and relaxed it. r²SCAN at 500 eV (PAW, Γ point, dipole correction) then relaxed it for up to 12 steps, towards 0.12 eV/Å. Atoms tagged 0 stayed where the potentials put them, and those tagged 2 moved as one body. The undoped stacks' and crystalline oxides' values were calculated beforehand in the DFT code, with the same PAW files. A threshold shift is the vacuum step of a blank, which is the same stack with a layer of HfO₂, less this stack's. The blank's layer has as many cations as this one. What HSE06 adds to the blank is taken from a blank with eight. No cell was tested for whether bonds still join the silica to the hafnia.", "check_against_measurements": "At this dose the method failed its check. With La, Al and Y, mean shifts from the blank were 0.165 V off, where predicting no shift gives 0.166, though the three came out in the measured order. From the stack with no layer, which wasn't the check's zero, they were 0.05 V off. The measured values were interpolated or scaled from other doses, and the other elements and quantities are unchecked at this one. No measured shift was compared for Ge. Measured with La alone, in other stacks: −55 mV for each 10¹⁴/cm² (Suarez-Segovia et al., IEEE Electron Device Letters), and −0.35 V from a cap of unknown dose (Sato et al., VLSI Symposium 2008).", "limits": "There is no silicon channel, gate metal or fixed charge, and the layer was put at the interface by hand. The potentials have no explicit long-range electrostatics. PET-MAD's energies favour large dipoles more than r²SCAN's do, so it probably exaggerates differences between layers. The slab's free faces can set its gap. The melt's height is fixed by an assumed volume for each oxide, which the added thickness mostly repeats.", "note": "This is one small glass. Its step scatters from glass to glass by 0.6 to 1.2 V, depending on the layer, so only the mean of many is a prediction. A state's shares are as the DFT code divides it among the atoms, and another division would give other shares.", "zero_of_the_shifts": "The blank only adds HfO₂ to HfO₂, which should shift nothing, yet its vacuum step lies 0.21 ± 0.05 V from that of the stack with no layer, for an unknown cause. So the zero of these shifts is unsure by about that much, and those from the blank were mostly more negative than the measured ones.", "threshold_shift_of_all_cells_V": {"mean": -0.225, "standard_error": 0.069, "cells": 127, "mean_from_the_stack_with_no_layer": -0.007}, "r2SCAN": {"vacuum_step_hafnia_less_silica_eV": -1.01, "slab_gap_eV": 4.388, "highest_filled_state_shares": {"O": 0.95, "Si": 0.0, "Hf": 0.05, "Ge": 0.0, "La": 0.0}, "lowest_empty_state_shares": {"O": 0.34, "Si": 0.02, "Hf": 0.26, "Ge": 0.03, "La": 0.35}, "threshold_shift_V": -1.07, "largest_force_left_eV_per_angstrom": 0.119, "dopants": {"Ge": {"effective_coordination_number": 3.97, "oxygen_bond_angstrom": 1.744, "share_of_its_oxygens_on_Si": 0.75, "share_of_its_oxygens_on_Hf": 0.25}, "La": {"effective_coordination_number": 5.6, "oxygen_bond_angstrom": 2.448, "share_of_its_oxygens_on_Si": 0.33, "share_of_its_oxygens_on_Hf": 0.78}}, "Si_O_Si_bridges": 39, "oxygens_on_one_Si": 18, "O_O_bonds": 0}, "structure_from_the_learned_potentials": {"cell_angstrom": [10.5, 10.5, 28.0], "elements": "O O O O O Si O Si O O O O Si O Si O Si O Si O O O O Si O Si Si Si O Si O O O Si O Si Si O Si Si O O Si O O Si O Si O O O O O O O Si Si O O O O Si O O O O O O Si O O Si O Hf O O O O Hf Hf O O Hf O O Hf O O Hf O Hf O O O O O Hf O Hf O O O O O O O Hf O O O Hf Hf Hf O O Hf O Hf Hf O O O Hf Hf Hf O O O O O O Hf Hf Hf O O Hf O O O O O O Hf O Ge O O La O La O Ge O O", "tags": "00010111010101100110000000010110111000000010110111001100010111111011110112222121121122112121222212112222122121122112121222111122211211121111121211111111111", "positions_angstrom": [[1.98, 3.914, 7.925], [7.871, 2.614, 8.043], [5.545, 5.747, 6.547], [5.016, 7.879, 10.302], [4.013, 0.08, 5.967], [2.001, 1.06, 12.197], [2.592, 6.852, 10.175], [2.083, 5.47, 10.84], [9.98, 6.447, 5.165], [8.933, 2.254, 13.034], [4.756, 4.007, 8.315], [8.585, 1.074, 10.058], [0.583, 4.335, 8.655], [6.995, 9.526, 10.086], [3.475, 8.061, 10.802], [0.914, 9.46, 8.905], [7.845, 2.907, 6.428], [1.68, 2.521, 12.808], [2.081, 10.46, 9.483], [8.814, 4.104, 5.907], [8.344, 1.584, 5.593], [6.611, 7.559, 8.224], [1.002, 4.284, 5.511], [5.262, 9.753, 6.583], [1.362, 9.98, 6.391], [8.335, 0.04, 6.115], [10.143, 5.045, 6.006], [8.804, 0.711, 13.637], [5.351, 8.254, 5.96], [5.737, 4.608, 12.329], [1.453, 10.232, 12.88], [2.798, 0.661, 8.219], [9.705, 4.659, 12.958], [7.638, 0.179, 11.029], [4.778, 3.317, 12.749], [9.176, 7.733, 5.804], [5.084, 4.227, 6.745], [10.095, 8.07, 7.1], [2.203, 3.553, 6.337], [0.196, 9.522, 7.456], [6.27, 3.27, 6.177], [4.989, 9.603, 8.17], [3.666, 1.463, 15.86], [9.394, 0.018, 7.37], [8.562, 10.217, 12.33], [4.556, 3.84, 9.871], [2.123, 1.965, 6.032], [4.71, 6.553, 14.476], [7.497, 0.739, 14.584], [5.7, 4.665, 10.706], [6.756, 10.362, 6.454], [8.835, 9.25, 5.186], [5.106, 5.913, 13.004], [6.482, 1.046, 11.797], [10.26, 2.956, 8.827], [2.582, 0.539, 6.619], [6.294, 7.138, 6.677], [3.122, 9.5, 10.196], [7.734, 7.048, 5.996], [3.31, 5.751, 14.91], [8.529, 3.548, 10.643], [8.653, 3.685, 12.252], [7.222, 4.249, 12.826], [3.144, 8.078, 12.345], [1.651, 1.069, 10.589], [10.331, 5.324, 7.608], [3.148, 4.315, 10.476], [0.715, 5.071, 10.072], [8.8, 2.531, 9.381], [7.244, 2.691, 16.612], [3.7, 4.014, 5.929], [5.9, 8.671, 9.203], [0.144, 2.063, 16.905], [1.844, 7.362, 21.307], [5.342, 0.678, 22.835], [0.094, 0.992, 21.008], [5.341, 3.486, 22.773], [3.373, 2.798, 15.02], [8.845, 2.111, 21.302], [3.471, 8.853, 18.668], [10.049, 0.47, 14.627], [1.842, 0.679, 22.83], [2.422, 4.068, 13.883], [0.295, 6.856, 17.305], [5.345, 8.739, 22.781], [5.345, 7.363, 21.311], [7.064, 7.733, 17.229], [1.461, 8.074, 14.9], [3.595, 10.027, 22.406], [3.41, 1.84, 17.378], [0.096, 10.029, 22.404], [7.384, 0.1, 17.482], [3.593, 0.993, 21.015], [8.844, 5.926, 22.832], [5.339, 5.925, 22.834], [7.098, 8.771, 20.83], [2.815, 9.136, 13.998], [0.094, 6.245, 21.013], [0.634, 0.221, 16.336], [5.322, 7.536, 19.195], [1.842, 5.925, 22.828], [3.593, 6.246, 21.012], [1.84, 3.486, 22.767], [7.093, 6.246, 21.019], [5.068, 9.993, 18.583], [3.587, 3.515, 20.817], [0.091, 4.775, 22.397], [2.605, 0.262, 15.425], [0.093, 8.766, 20.826], [8.827, 2.315, 19.212], [0.14, 3.169, 18.619], [3.59, 4.776, 22.399], [5.342, 2.111, 21.306], [9.893, 9.507, 17.177], [1.847, 5.498, 12.439], [7.095, 10.029, 22.411], [5.396, 2.66, 19.11], [1.842, 2.11, 21.299], [6.811, 9.1, 18.671], [1.847, 8.737, 22.776], [8.842, 3.487, 22.771], [0.089, 3.517, 20.814], [5.412, 6.399, 17.44], [7.204, 3.336, 18.58], [0.262, 8.451, 18.623], [3.565, 7.469, 17.159], [7.092, 3.52, 20.82], [7.094, 0.996, 21.021], [8.845, 8.738, 22.784], [5.142, 0.843, 15.652], [8.946, 5.988, 15.426], [7.092, 4.776, 22.403], [3.451, 3.302, 18.648], [8.69, 6.39, 17.37], [1.946, 7.492, 19.26], [8.848, 0.68, 22.832], [2.158, 5.956, 16.787], [1.799, 2.232, 19.28], [8.887, 7.637, 19.119], [4.003, 4.939, 17.599], [1.793, 9.811, 18.011], [3.602, 8.769, 20.825], [1.63, 4.483, 18.067], [8.845, 7.365, 21.312], [4.504, 8.139, 14.519], [6.797, 1.024, 16.16], [5.813, 6.066, 15.53], [1.032, 4.798, 15.18], [9.314, 3.649, 15.364], [4.668, 2.245, 10.182], [0.022, 6.693, 13.857], [3.665, 0.766, 12.468], [4.918, 1.776, 11.84], [9.277, 4.428, 17.681], [6.963, 5.271, 18.157]]}, "structure_after_r2SCAN": {"cell_angstrom": [10.5, 10.5, 28.0], "elements": "O O O O O Si O Si O O O O Si O Si O Si O Si O O O O Si O Si Si Si O Si O O O Si O Si Si O Si Si O O Si O O Si O Si O O O O O O O Si Si O O O O Si O O O O O O Si O O Si O Hf O O O O Hf Hf O O Hf O O Hf O O Hf O Hf O O O O O Hf O Hf O O O O O O O Hf O O O Hf Hf Hf O O Hf O Hf Hf O O O Hf Hf Hf O O O O O O Hf Hf Hf O O Hf O O O O O O Hf O Ge O O La O La O Ge O O", "tags": "00010111010101100110000000010110111000000010110111001100010111111011110112222121121122112121222212112222122121122112121222111122211211121111121211111111111", "positions_angstrom": [[1.98, 3.914, 7.925], [7.871, 2.614, 8.043], [5.545, 5.747, 6.547], [5.085, 7.863, 10.303], [4.013, 0.08, 5.967], [2.06, 0.902, 12.215], [2.713, 6.713, 10.15], [2.152, 5.359, 10.83], [9.98, 6.447, 5.165], [8.931, 2.118, 12.995], [4.756, 4.007, 8.315], [8.644, 1.032, 10.008], [0.583, 4.335, 8.655], [7.057, 9.495, 10.022], [3.535, 7.969, 10.765], [0.914, 9.46, 8.905], [7.845, 2.907, 6.428], [1.694, 2.344, 12.852], [2.112, 10.408, 9.476], [8.814, 4.104, 5.907], [8.344, 1.584, 5.593], [6.611, 7.559, 8.224], [1.002, 4.284, 5.511], [5.262, 9.753, 6.583], [1.362, 9.98, 6.391], [8.335, 0.04, 6.115], [10.143, 5.045, 6.006], [8.877, 0.562, 13.565], [5.351, 8.254, 5.96], [5.782, 4.473, 12.293], [1.547, 10.05, 12.875], [2.798, 0.661, 8.219], [9.768, 4.485, 12.919], [7.711, 0.123, 10.974], [4.813, 3.192, 12.705], [9.176, 7.733, 5.804], [5.084, 4.227, 6.745], [10.095, 8.07, 7.1], [2.203, 3.553, 6.337], [0.196, 9.522, 7.456], [6.27, 3.27, 6.177], [4.989, 9.603, 8.17], [3.765, 1.269, 15.772], [9.394, 0.018, 7.37], [8.658, 10.115, 12.231], [4.586, 3.723, 9.852], [2.123, 1.965, 6.032], [4.79, 6.378, 14.411], [7.571, 0.454, 14.495], [5.747, 4.524, 10.674], [6.756, 10.362, 6.454], [8.835, 9.25, 5.186], [5.161, 5.803, 12.913], [6.555, 0.974, 11.755], [10.26, 2.956, 8.827], [2.582, 0.539, 6.619], [6.294, 7.138, 6.677], [3.128, 9.386, 10.139], [7.734, 7.048, 5.996], [3.405, 5.565, 14.841], [8.515, 3.491, 10.632], [8.67, 3.558, 12.235], [7.256, 4.12, 12.82], [3.231, 7.953, 12.308], [1.696, 0.975, 10.616], [10.331, 5.324, 7.608], [3.172, 4.155, 10.488], [0.751, 5.053, 10.072], [8.811, 2.503, 9.363], [7.342, 2.454, 16.519], [3.7, 4.014, 5.929], [5.921, 8.671, 9.188], [0.248, 1.876, 16.83], [1.948, 7.168, 21.2], [5.445, 0.485, 22.727], [0.197, 0.798, 20.901], [5.444, 3.292, 22.665], [3.452, 2.61, 14.96], [8.948, 1.918, 21.195], [3.574, 8.654, 18.558], [10.138, 0.386, 14.55], [1.945, 0.485, 22.722], [2.508, 3.9, 13.84], [0.364, 6.644, 17.232], [5.449, 8.545, 22.673], [5.448, 7.169, 21.204], [7.161, 7.505, 17.108], [1.546, 7.838, 14.863], [3.698, 9.833, 22.299], [3.559, 1.619, 17.302], [0.199, 9.835, 22.297], [7.474, -0.138, 17.363], [3.697, 0.799, 20.907], [8.948, 5.732, 22.725], [5.443, 5.731, 22.727], [7.201, 8.577, 20.722], [2.893, 8.924, 13.991], [0.197, 6.051, 20.905], [0.728, 0.041, 16.264], [5.421, 7.331, 19.082], [1.946, 5.731, 22.72], [3.697, 6.052, 20.905], [1.944, 3.292, 22.66], [7.197, 6.053, 20.912], [5.175, 9.768, 18.462], [3.691, 3.321, 20.71], [0.195, 4.581, 22.289], [2.698, 0.069, 15.362], [0.197, 8.572, 20.719], [8.933, 2.092, 19.115], [0.247, 2.975, 18.551], [3.693, 4.582, 22.291], [5.446, 1.917, 21.198], [9.981, 9.315, 17.067], [1.921, 5.368, 12.424], [7.198, 9.835, 22.303], [5.504, 2.468, 19.014], [1.946, 1.917, 21.191], [6.919, 8.866, 18.556], [1.95, 8.543, 22.668], [8.946, 3.293, 22.664], [0.192, 3.323, 20.706], [5.494, 6.186, 17.334], [7.318, 3.127, 18.487], [0.355, 8.256, 18.511], [3.658, 7.272, 17.054], [7.195, 3.326, 20.712], [7.197, 0.802, 20.913], [8.949, 8.544, 22.677], [5.23, 0.649, 15.503], [9.005, 5.745, 15.378], [7.195, 4.582, 22.296], [3.557, 3.099, 18.55], [8.764, 6.164, 17.302], [2.043, 7.292, 19.146], [8.952, 0.486, 22.724], [2.237, 5.763, 16.718], [1.905, 2.022, 19.175], [8.962, 7.465, 19.015], [4.082, 4.74, 17.503], [1.884, 9.613, 17.903], [3.706, 8.575, 20.717], [1.722, 4.28, 17.995], [8.948, 7.171, 21.205], [4.602, 7.965, 14.49], [6.875, 0.8, 16.057], [5.903, 5.845, 15.429], [1.123, 4.595, 15.143], [9.446, 3.397, 15.317], [4.724, 2.123, 10.119], [0.017, 6.513, 13.805], [3.731, 0.646, 12.415], [4.97, 1.658, 11.782], [9.339, 4.21, 17.633], [7.027, 5.053, 18.064]]}, "run_times": ["melt and quench of 2 cells with the learned potential PET-MAD, 64 runs (155 atoms): 2,180 to 5,433 s each on 4 vCPUs (AMD EPYC, Intel Xeon).", "r²SCAN relaxation, 128 runs (155 atoms): 104 to 811 s each on 16 vCPUs (AMD EPYC, Intel Xeon).", "HSE06 single point, 4 runs (155 atoms): 494 to 588 s each on 16 vCPUs (AMD EPYC)."]}